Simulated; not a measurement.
{"formula": "CdZnO2", "space_group": "P-4m2", "property": "Seebeck coefficient against doping and temperature", "of": {"carriers": "holes"}, "method": {"name": "Boltzmann equation at a constant relaxation time, on HSE06's bands with spin–orbit coupling, as our own script fitted them to its levels and r²SCAN's", "program": "The DFT code and BoltzTraP2 26.3.1", "known_error": "In our tests on 16 doped crystals with gaps under 1 eV in r²SCAN, it missed 66 measured coefficients by 20 μV/K in the median, and nine in ten by under 70."}, "notes": ["BoltzTraP2 interpolated the bands from 183 k-points that symmetry leaves distinct, and misses further points near the edges by about 1 meV.", "Each mass is that of one parabolic band with as many holes and the same conductivity or Seebeck coefficient.", "The values without an axis are for grains of all orientations side by side.", "While one sign of carrier conducts, the coefficient depends on how the relaxation time changes with energy, and not on its length. The second set of values has scattering in proportion to the density of states, which in doped crystals missed measurements by more, nearly always falling short, and sometimes had the wrong sign.", "Doping only moves the Fermi level in the static crystal's bands, which is crude at 10²¹ per cm³. Phonon drag and polarons are left out, and whether the crystal can be so doped or so heated isn't calculated.", "The remaining notes are on the crystal's structure and ground state.", "The gap of an oxide of Zn, Cd, In or tetravalent Sn in r²SCAN is often half the real one."], "caution": "Some of these results are doubtful; see the notes after them.", "values": {"net_doping_per_cm3": [1e+18, 1e+19, 1e+20, 1e+21], "seebeck_coefficient_microvolt_per_K": {"300 K": [612, 414, 224, 87], "600 K": [723, 526, 331, 164], "900 K": [795, 598, 402, 220]}, "seebeck_coefficient_with_scattering_by_density_of_states_microvolt_per_K": {"300 K": [537, 341, 160, 31], "600 K": [640, 442, 248, 90], "900 K": [658, 509, 314, 140]}, "seebeck_coefficient_by_axis_microvolt_per_K": {"a": {"300 K": [610, 412, 220, 81], "600 K": [718, 520, 325, 161], "900 K": [793, 596, 399, 220]}, "c": {"300 K": [616, 419, 231, 96], "600 K": [734, 536, 342, 170], "900 K": [800, 602, 405, 219]}}, "conductivity_over_relaxation_time_1e18_per_ohm_m_s": {"300 K": [0.02, 0.2, 2.0, 17], "600 K": [0.018, 0.18, 1.8, 16], "900 K": [0.017, 0.17, 1.6, 16]}, "conductivity_over_relaxation_time_by_axis_1e18_per_ohm_m_s": {"a": {"300 K": [0.021, 0.21, 2.1, 16], "600 K": [0.018, 0.18, 1.7, 16], "900 K": [0.016, 0.16, 1.6, 15]}, "c": {"300 K": [0.019, 0.19, 1.9, 19], "600 K": [0.019, 0.19, 1.9, 18], "900 K": [0.018, 0.18, 1.8, 17]}}, "undoped_seebeck_coefficient_microvolt_per_K": {"900 K": -603}, "undoped_seebeck_coefficient_with_scattering_by_density_of_states_microvolt_per_K": {"900 K": -786}, "undoped_seebeck_coefficient_by_axis_microvolt_per_K": {"a": {"900 K": -613}, "c": {"900 K": -584}}, "undoped_conductivity_over_relaxation_time_1e18_per_ohm_m_s": {"900 K": 0.0011}, "undoped_conductivity_over_relaxation_time_by_axis_1e18_per_ohm_m_s": {"a": {"900 K": 0.0011}, "c": {"900 K": 0.0011}}, "undoped_carriers_of_each_sign_per_cm3": {"900 K": 8000000000000000.0}, "fermi_level_below_the_valence_band_top_eV": {"300 K": [-0.11, -0.05, 0.02, 0.13], "600 K": [-0.29, -0.17, -0.05, 0.11], "900 K": [-0.5, -0.32, -0.14, 0.07]}, "conductivity_mass_in_electron_masses": {"300 K": [1.4, 1.4, 1.4, 1.6], "600 K": [1.6, 1.6, 1.6, 1.7], "900 K": [1.7, 1.7, 1.7, 1.8]}, "seebeck_mass_in_electron_masses": {"300 K": [2.5, 2.5, 2.5, 3.0], "600 K": [3.0, 3.0, 3.0, 3.5], "900 K": [3.5, 3.5, 3.5, 3.8]}, "highest_power_factor_over_relaxation_time_1e10_W_per_m_K2_s": {"300 K": 13, "600 K": 44, "900 K": 76}, "doping_at_that_power_factor_per_cm3": {"300 K": 1e+21, "600 K": 1e+21, "900 K": 1e+21}, "seebeck_coefficient_at_that_power_factor_microvolt_per_K": {"300 K": 87, "600 K": 164, "900 K": 220}, "with_a_coefficient_of_at_least_100_microvolt_per_K": {"highest_power_factor_over_relaxation_time_1e10_W_per_m_K2_s": {"300 K": 13}, "doping_at_that_power_factor_per_cm3": {"300 K": 7e+20}, "seebeck_coefficient_at_that_power_factor_microvolt_per_K": {"300 K": 101}}, "gap_of_these_bands_eV": 1.44}, "structure": {"cell": {"a": 3.363, "c": 4.9}, "sites": [["Cd", "1a", 0, 0, 0], ["Zn", "1c", 0.5, 0.5, 0.5], ["O", "2g", 0, 0.5, 0.2851]], "relaxed_in": "r²SCAN", "starting_structure": "a calculated one from the Alexandria database"}, "ground_state": {"method": "r²SCAN", "program": "dft", "energy_above_hull_meV_per_atom": 74, "magnetic_order": "none"}, "notes_on_the_results": {"notes": ["The bands are r²SCAN's, corrected by a fit to HSE06's own levels at 68 k-points. Near the edges the fit misses a point that is left out of it by about 5 meV, on average.", "The bands have a gap of 1.44 eV, against a gap of 0.35 eV in r²SCAN with spin–orbit coupling.", "Within 0.3 eV of their top, the valence bands have maxima at Γ (one valley), at Γ (one valley, 0.02 eV lower) and at Γ (one valley, 0.18 eV lower).", "At 900 K and light doping, the undoped crystal's own electrons and holes shrink the second set's values, which then hang on the gap.", "The undoped values hang on the gap, and the coefficient above all on the assumption that electrons and holes have the same relaxation time. At 900 K they hold only for a perfect crystal, since a real one's defects can outnumber so few carriers. At 900 K the coefficient can be tens of μV/K off, since the sums count no state over 18 kT from the Fermi level. At 300 and 600 K the gap is too wide for the sums to give them.", "The highest power factor is sought among the dopings of 10¹⁷ to 10²¹ per cm³ that give the coefficient the carriers' own sign, and leave the Fermi level within 0.5 eV of the gap. At 300, 600 and 900 K it is still rising at one of those limits. At 300 K its coefficient is under 100 μV/K in size, so the carriers' own conduction of heat would leave a poor thermoelectric.", "The remaining notes are on the crystal's structure and ground state.", "Another structure of this formula, one from Alexandria in space group Pna2_1, lies 33 meV per atom below the crystal."]}, "run_times": {"this_property": ["r²SCAN+SOC single point with band energies, 8 runs (4 atoms, 288 k-points): from 10 s (bands at 5 k-points) to 18 s (bands at 95 k-points) on 4 vCPUs (AMD EPYC), summing to 1.7 min.", "Gaussian-process model of a hybrid's correction to the bands, 3 runs: 1 to 2 s each on 4 vCPUs (AMD EPYC), summing to 4 s.", "HSE06+SOC single point with band energies, 2 runs (4 atoms, 108 k-points, light settings): 26 s (bands at 28 k-points) and 27 s (bands at 20 k-points) on 16 vCPUs (AMD EPYC).", "BoltzTraP2, band interpolation and Boltzmann transport (4 atoms, 10 bands, 183 irreducible k-points): 24 s on 4 vCPUs (AMD EPYC).", "BoltzTraP2, band interpolation and search for valleys (4 atoms, 10 bands, 183 irreducible k-points): 24 s on 4 vCPUs (AMD EPYC).", "Together these used 24 vCPU-minutes."]}}